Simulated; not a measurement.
{"formula": "Si2TeSe3", "space_group": "Cm", "property": "large polarons", "method": {"name": "r²SCAN+rVV10, by Fröhlich's model and Feynman's solution of it, from the band masses, the Born charges and the vibrations at Γ, with the response to a field in r²SCAN", "program": "dft", "known_error": "In our tests on six simple semiconductors and halides, the electrons' coupling lay within 20% of the value that follows from measurements in five (listed by Devreese, arXiv:cond-mat/0004497) and was half of it in CuCl (whose measured phonon we took from memory), and holes, edges of d or f bands and compounds of Pb, Bi or Po weren't tested."}, "notes": ["Spin–orbit coupling is left out. Where an edge is made of the levels of Te or Se, other than s levels, it can change that carrier's mass severalfold, and the other values change with the mass.", "Masses are in electron masses, at the polar phonons' energy from each band edge, and α is the Fröhlich coupling. The model leaves out short-range forces, which can trap a carrier whatever its α.", "Here k is in the reciprocal vectors of the cell that is given.", "The remaining notes are on the crystal's structure and ground state.", "The gap in r²SCAN+rVV10 is typically 20 to 30% too narrow, by our tests."], "caution": "Some of these results are doubtful; see the notes after them.", "values": {"electron_frohlich_coupling": 0.446, "electron_polaron_binding_meV": 22, "electron_polaron_mass_m_e": 0.65, "hole_frohlich_coupling": 0.632, "hole_polaron_binding_meV": 30, "hole_polaron_mass_m_e": 1.5, "mean_longitudinal_polar_phonon_meV": 48}, "structure": {"cell": {"a": 11.356, "b": 5.985, "c": 6.254, "beta": 122.02}, "sites": [["Si", "4b", 0, 0.2455, 0], ["Te", "2a", 0.3642, 0, 0.6309], ["Se", "2a", 0.1269, 0, 0.9208], ["Se", "2a", 0.6197, 0, 0.3191], ["Se", "2a", 0.88, 0, 0.0957]], "relaxed_in": "r²SCAN+rVV10", "starting_structure": "a calculated one from the Open Quantum Materials Database"}, "ground_state": {"method": "r²SCAN+rVV10", "program": "dft", "energy_above_hull_meV_per_atom": 31, "magnetic_order": "none"}, "notes_on_the_results": {"notes": ["ε∞ is 5.28 and ε₀ is 6.55, and 1/ε∞ − 1/ε₀, as a mean over directions, is 0.0319. The longitudinal polar modes that screen most lie between 47 and 56 meV.", "Electrons, at the zone-boundary point k = (1, 0, 0): the conductivity mass is 0.60, and α uses ⟨√m⟩² = 0.63. Summed over the polar modes, α is 0.45, and with a mean phonon of 49 meV the length √(ħ/2mω) is 11.2 Å. The polaron is bound by 21.8 meV, and its mass is 0.65.", "Holes, at a point near k = (0.6, 0, −0.63): the conductivity mass is 1.3, and α uses ⟨√m⟩² = 1.4. Summed over the polar modes, α is 0.63, and with a mean phonon of 48 meV the length √(ħ/2mω) is 7.5 Å. The polaron is bound by 30.5 meV, and its mass is 1.5.", "The stiffness against its softest strain is too small, or too uncertain, to tell whether the structure is mechanically stable.", "With so narrow a calculated gap, ε∞ and a light band's mass can be far off, and the polarons' values with them."]}, "run_times": {"this_property": ["r²SCAN+rVV10 finite-difference Γ-point phonons with their ground state (6 atoms, 96 k-points): 67 s on 16 vCPUs (AMD EPYC).", "r²SCAN DFPT permittivity and Born charges with their ground state (6 atoms, 96 k-points, further k-points of its own for the field's response): 24 s on 16 vCPUs (AMD EPYC).", "r²SCAN+rVV10 single point with band energies (6 atoms, 48 k-points, bands at 105 k-points): 19 s on 4 vCPUs (AMD EPYC).", "r²SCAN+rVV10 single point with band energies (6 atoms, 48 k-points, bands at 196 k-points): 7 s on 16 vCPUs (AMD EPYC).", "Together these used 27 vCPU-minutes."]}}